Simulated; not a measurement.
{"material": "amorphous SiO₂/largely crystalline HfO₂ with an oxide layer of 50% Ca and 50% Ga", "family": "dipole layers between amorphous silica and largely crystalline hafnia", "design": {"dopant": "Ca", "codopant": "Ga", "share": 50}, "added_cations_1e14_per_cm2": {"Ca": 3.63, "Ga": 3.63}, "method": "Learned potentials made this structure. NEP89 quenched the two films, and PET-MAD relaxed them, and then, with every mass set to 25 u, melted the middle of the stack at 5000 K, held it at 3200 K for 4.5 ps, cooled it to 1400 K in 9 ps and then to 100 K, and relaxed it. r²SCAN at 500 eV (PAW, Γ point, dipole correction) then relaxed it for up to 12 steps, towards 0.12 eV/Å. Atoms tagged 0 stayed where the potentials put them, and those tagged 2 moved as one body. The undoped stacks' and crystalline oxides' values were calculated beforehand in the DFT code, with the same PAW files. A threshold shift is the vacuum step of a blank, which is the same stack with a layer of HfO₂, less this stack's.", "check_against_measurements": "This method missed its check: for six elements, differences between mean shifts were 0.32 V off, where 0.25 was allowed and predicting no change gives 0.44. That supports a large change's direction, and not its size. The other quantities are unchecked. No measured shift was compared for Ca. No measured shift was compared for Ga.", "limits": "There is no silicon channel, gate metal or fixed charge, and the layer was put at the interface by hand. The potentials have no explicit long-range electrostatics. PET-MAD's energies favour large dipoles more than r²SCAN's do, so it probably exaggerates differences between layers. The slab's free faces can set its gap. The melt's height is fixed by an assumed volume for each oxide, which the added thickness mostly repeats.", "note": "This is one small glass. Its step scatters from glass to glass by 0.6 to 1.2 V, depending on the layer, so only the mean of many is a prediction. A state's shares are as the DFT code divides it among the atoms, and another division would give other shares.", "zero_of_the_shifts": "The blank only adds HfO₂ to HfO₂, which should shift nothing, yet its vacuum step lies 0.26 ± 0.05 V from that of the stack with no layer, for an unknown cause. So the zero of these shifts is unsure by about that much, and those from the blank were mostly more negative than the measured ones.", "threshold_shift_of_all_cells_V": {"mean": -0.454, "standard_error": 0.081, "cells": 127, "mean_from_the_stack_with_no_layer": -0.193}, "r2SCAN": {"vacuum_step_hafnia_less_silica_eV": -1.103, "slab_gap_eV": 4.565, "highest_filled_state_shares": {"Si": 0.0, "O": 0.95, "Hf": 0.05, "Ga": 0.0, "Ca": 0.0}, "lowest_empty_state_shares": {"Si": 0.03, "O": 0.56, "Hf": 0.23, "Ga": 0.13, "Ca": 0.04}, "threshold_shift_V": -0.68, "largest_force_left_eV_per_angstrom": 0.056, "dopants": {"Ca": {"effective_coordination_number": 4.89, "oxygen_bond_angstrom": 2.36, "share_of_its_oxygens_on_Si": 0.72, "share_of_its_oxygens_on_Hf": 0.22}, "Ga": {"effective_coordination_number": 4.01, "oxygen_bond_angstrom": 1.865, "share_of_its_oxygens_on_Si": 0.38, "share_of_its_oxygens_on_Hf": 0.54}}, "Si_O_Si_bridges": 44, "oxygens_on_one_Si": 9, "O_O_bonds": 0}, "structure_from_the_learned_potentials": {"cell_angstrom": [10.5, 10.5, 29.0], "elements": "Si Si Si O O Si O Si O O O O O Si O Si O Si O O O Si O O Si O O O O O Si Si Si O Si Si O Si O O O O Si O Si O O O O O Si Si O O O Si Si O O O Si O O Si O O O O O O O O O O Hf O Hf Hf Hf O O Hf O O O O O O Hf Hf O Hf Hf O O Hf Hf O O Hf Hf Hf O O O Hf O Hf O Hf Hf O O O O O Hf O O Hf O O O O O O O O O O Hf O O O O O Hf O O Hf O O O Hf Ga O O Ca O O Ca Ga O Ga O Ga Ca O O Ca O O", "tags": "011111111000010101011101111100100011001111100111110000000001000010010111211122221121122112212122121221212111221211121122111121211211222121222221111111111111111111", "positions_angstrom": [[6.223, 4.49, 6.751], [5.965, 4.243, 9.815], [8.466, 2.554, 10.674], [1.617, 1.567, 11.734], [9.062, 7.692, 12.789], [1.406, 5.649, 10.672], [1.095, 4.944, 9.278], [0.143, 8.251, 13.37], [0.098, 6.003, 11.501], [4.187, 0.811, 6.101], [7.568, 8.087, 6.203], [6.368, 3.982, 8.279], [7.666, 4.291, 6.004], [5.378, 5.354, 13.998], [9.73, 7.758, 7.684], [3.159, 1.32, 11.881], [4.166, 2.169, 8.295], [5.965, 8.106, 12.999], [9.373, 4.705, 7.938], [7.001, 0.197, 10.99], [3.548, 0.245, 13.082], [3.11, 9.196, 12.806], [4.89, 8.663, 6.556], [10.06, 9.671, 13.985], [9.072, 6.315, 11.917], [5.926, 5.814, 10.088], [8.267, 6.641, 10.519], [6.307, 8.059, 11.39], [3.679, 10.112, 8.394], [10.27, 10.38, 7.411], [7.489, 0.24, 9.478], [9.988, 9.17, 8.425], [6.169, 7.696, 7.012], [6.127, 0.39, 8.576], [6.764, 7.171, 10.102], [3.757, 4.153, 11.788], [9.416, 6.224, 5.654], [9.2, 7.764, 6.149], [9.691, 3.561, 10.346], [2.219, 4.584, 11.586], [4.364, 8.269, 13.181], [0.352, 8.714, 11.65], [1.521, 8.557, 10.519], [8.571, 9.499, 9.102], [10.389, 3.931, 8.95], [6.296, 6.694, 13.742], [8.408, 1.594, 9.356], [7.009, 3.363, 10.75], [2.125, 7.049, 10.365], [6.751, 9.385, 13.636], [9.216, 4.729, 6.308], [3.746, 9.859, 6.774], [6.428, 7.874, 8.635], [5.076, 3.48, 6.146], [2.205, 9.547, 6.234], [0.645, 10.102, 6.078], [0.906, 2.618, 6.409], [0.977, 9.071, 9.045], [0.717, 1.18, 5.606], [4.487, 3.878, 10.365], [3.995, 2.358, 6.675], [5.842, 6.102, 6.713], [2.51, 2.918, 6.283], [4.596, 0.791, 9.057], [4.233, 1.017, 10.628], [0.59, 2.769, 8.029], [10.373, 3.712, 5.732], [2.792, 9.298, 11.202], [10.183, 8.895, 5.383], [8.765, 5.109, 12.952], [3.876, 2.697, 12.526], [4.385, 5.31, 12.699], [9.802, 4.683, 21.795], [2.814, 3.471, 16.839], [8.037, 4.664, 17.838], [0.386, 1.469, 15.529], [1.054, 0.548, 22.088], [6.302, 8.456, 23.185], [2.798, 3.21, 23.187], [6.302, 9.93, 21.796], [4.559, 6.378, 19.974], [9.744, 2.074, 19.344], [6.302, 1.958, 21.602], [7.049, 1.53, 14.696], [4.552, 0.844, 19.915], [4.55, 1.913, 23.56], [1.052, 1.918, 23.56], [4.463, 3.388, 19.133], [6.177, 2.257, 19.449], [9.802, 3.212, 23.187], [2.804, 9.933, 21.801], [9.866, 6.89, 19.445], [6.299, 3.208, 23.187], [0.399, 4.183, 14.993], [1.052, 7.166, 23.561], [9.805, 8.46, 23.189], [4.61, 10.214, 17.956], [2.802, 1.96, 21.602], [4.571, 5.44, 15.398], [4.552, 0.546, 22.087], [4.55, 5.794, 22.08], [7.906, 10.029, 18.339], [6.305, 7.206, 21.598], [6.026, 8.926, 18.666], [8.048, 1.913, 23.558], [1.305, 9.938, 18.384], [8.271, 9.957, 16.287], [2.793, 2.185, 19.436], [8.053, 7.163, 23.554], [1.051, 5.799, 22.084], [6.427, 7.123, 19.449], [1.048, 4.36, 23.614], [8.055, 5.896, 19.957], [1.053, 3.007, 18.846], [3.005, 6.156, 17.661], [4.551, 4.354, 23.608], [0.806, 3.085, 16.595], [1.108, 5.863, 19.99], [9.808, 1.962, 21.604], [2.803, 8.458, 23.187], [1.131, 0.77, 20.007], [8.028, 0.772, 19.963], [9.449, 3.049, 17.523], [0.867, 8.276, 19.35], [8.05, 4.356, 23.61], [8.401, 8.3, 19.148], [9.804, 9.933, 21.8], [6.357, 0.918, 17.985], [7.919, 3.284, 19.436], [6.301, 4.68, 21.795], [2.697, 7.05, 19.419], [2.804, 0.847, 17.922], [4.554, 7.161, 23.554], [2.801, 7.21, 21.6], [9.813, 7.212, 21.601], [8.191, 4.672, 15.728], [8.051, 5.795, 22.083], [3.168, 8.838, 18.49], [2.799, 4.682, 21.798], [8.052, 0.544, 22.087], [4.554, 9.603, 23.612], [8.051, 9.605, 23.613], [1.054, 9.608, 23.617], [4.354, 4.65, 17.255], [6.695, 10.318, 15.281], [6.224, 3.476, 17.076], [6.295, 5.863, 17.94], [8.621, 9.91, 12.241], [9.61, 5.901, 17.769], [9.869, 0.367, 18.189], [0.234, 2.555, 13.167], [6.98, 3.225, 15.402], [8.745, 1.898, 12.114], [10.103, 10.291, 15.728], [1.884, 8.511, 13.653], [9.54, 5.401, 14.631], [2.027, 7.347, 15.795], [0.162, 6.96, 14.498], [5.116, 9.937, 16.093], [6.224, 1.848, 12.583], [0.859, 9.211, 16.571], [6.151, 3.931, 13.911]]}, "structure_after_r2SCAN": {"cell_angstrom": [10.5, 10.5, 29.0], "elements": "Si Si Si O O Si O Si O O O O O Si O Si O Si O O O Si O O Si O O O O O Si Si Si O Si Si O Si O O O O Si O Si O O O O O Si Si O O O Si Si O O O Si O O Si O O O O O O O O O O Hf O Hf Hf Hf O O Hf O O O O O O Hf Hf O Hf Hf O O Hf Hf O O Hf Hf Hf O O O Hf O Hf O Hf Hf O O O O O Hf O O Hf O O O O O O O O O O Hf O O O O O Hf O O Hf O O O Hf Ga O O Ca O O Ca Ga O Ga O Ga Ca O O Ca O O", "tags": "011111111000010101011101111100100011001111100111110000000001000010010111211122221121122112212122121221212111221211121122111121211211222121222221111111111111111111", "positions_angstrom": [[6.223, 4.49, 6.751], [5.99, 4.24, 9.816], [8.494, 2.547, 10.641], [1.657, 1.572, 11.633], [9.158, 7.728, 12.667], [1.494, 5.678, 10.557], [1.14, 4.916, 9.207], [0.257, 8.298, 13.234], [0.18, 6.11, 11.32], [4.187, 0.811, 6.101], [7.568, 8.087, 6.203], [6.368, 3.982, 8.279], [7.666, 4.291, 6.004], [5.548, 5.344, 13.878], [9.73, 7.758, 7.684], [3.19, 1.353, 11.848], [4.166, 2.169, 8.295], [6.091, 8.124, 12.907], [9.373, 4.705, 7.938], [7.029, 0.251, 10.962], [3.595, 0.265, 13.02], [3.238, 9.208, 12.704], [4.89, 8.663, 6.556], [10.216, 9.753, 13.792], [9.169, 6.346, 11.811], [5.951, 5.807, 10.101], [8.308, 6.619, 10.44], [6.376, 8.098, 11.298], [3.679, 10.112, 8.394], [10.27, 10.38, 7.411], [7.498, 0.262, 9.448], [9.988, 9.17, 8.425], [6.169, 7.696, 7.012], [6.127, 0.39, 8.576], [6.804, 7.153, 10.063], [3.789, 4.174, 11.768], [9.416, 6.224, 5.654], [9.2, 7.764, 6.149], [9.712, 3.578, 10.348], [2.266, 4.641, 11.538], [4.497, 8.307, 13.122], [0.476, 8.728, 11.556], [1.642, 8.549, 10.442], [8.571, 9.499, 9.102], [10.389, 3.931, 8.95], [6.441, 6.692, 13.597], [8.433, 1.607, 9.306], [7.04, 3.352, 10.727], [2.258, 7.05, 10.223], [6.926, 9.389, 13.479], [9.216, 4.729, 6.308], [3.746, 9.859, 6.774], [6.428, 7.874, 8.635], [5.076, 3.48, 6.146], [2.205, 9.547, 6.234], [0.645, 10.102, 6.078], [0.906, 2.618, 6.409], [0.977, 9.071, 9.045], [0.717, 1.18, 5.606], [4.514, 3.864, 10.353], [3.995, 2.358, 6.675], [5.842, 6.102, 6.713], [2.51, 2.918, 6.283], [4.596, 0.791, 9.057], [4.29, 1.048, 10.627], [0.59, 2.769, 8.029], [10.373, 3.712, 5.732], [2.933, 9.28, 11.098], [10.183, 8.895, 5.383], [8.959, 5.109, 12.829], [3.868, 2.729, 12.525], [4.455, 5.319, 12.662], [10.101, 4.763, 21.41], [3.146, 3.5, 16.973], [8.358, 4.727, 17.6], [0.648, 1.58, 15.283], [1.352, 0.628, 21.703], [6.601, 8.537, 22.8], [3.097, 3.29, 22.803], [6.601, 10.011, 21.411], [4.843, 6.389, 19.534], [10.028, 2.114, 19.029], [6.6, 2.038, 21.218], [7.215, 1.557, 14.548], [4.844, 0.956, 19.508], [4.849, 1.994, 23.176], [1.351, 1.999, 23.176], [4.82, 3.536, 18.982], [6.495, 2.331, 19.044], [10.1, 3.292, 22.803], [3.102, 10.013, 21.417], [10.171, 6.968, 19.069], [6.598, 3.289, 22.802], [0.69, 4.307, 14.834], [1.351, 7.247, 23.176], [10.104, 8.541, 22.804], [4.866, 10.282, 17.646], [3.101, 2.041, 21.217], [4.818, 5.411, 15.309], [4.85, 0.627, 21.702], [4.848, 5.875, 21.696], [8.168, 10.071, 18.018], [6.604, 7.287, 21.214], [6.293, 9.0, 18.366], [8.346, 1.994, 23.174], [1.598, 10.029, 18.042], [8.519, 9.957, 16.007], [3.102, 2.349, 18.964], [8.352, 7.244, 23.169], [1.35, 5.88, 21.7], [6.738, 7.21, 19.094], [1.347, 4.441, 23.229], [8.366, 5.941, 19.563], [1.265, 3.13, 18.614], [3.209, 6.259, 17.347], [4.849, 4.435, 23.224], [1.102, 3.172, 16.388], [1.395, 5.947, 19.618], [10.107, 2.043, 21.219], [3.101, 8.539, 22.802], [1.413, 0.857, 19.621], [8.316, 0.824, 19.6], [9.74, 3.112, 17.21], [1.137, 8.364, 19.003], [8.349, 4.436, 23.225], [8.659, 8.329, 18.8], [10.103, 10.013, 21.416], [6.652, 0.941, 17.598], [8.253, 3.34, 19.167], [6.6, 4.76, 21.41], [2.96, 7.168, 19.091], [3.076, 0.917, 17.526], [4.852, 7.242, 23.169], [3.099, 7.29, 21.216], [10.111, 7.293, 21.217], [8.389, 4.68, 15.506], [8.349, 5.875, 21.698], [3.437, 8.928, 18.184], [3.097, 4.763, 21.414], [8.35, 0.625, 21.703], [4.853, 9.684, 23.227], [8.349, 9.685, 23.228], [1.353, 9.689, 23.233], [4.676, 4.844, 17.236], [6.921, 10.333, 15.092], [6.535, 3.485, 16.99], [6.609, 5.958, 17.583], [8.747, 9.937, 12.079], [9.936, 5.968, 17.388], [10.143, 0.431, 17.802], [0.294, 2.602, 13.044], [7.173, 3.24, 15.247], [8.819, 1.876, 12.054], [10.349, 10.397, 15.518], [2.006, 8.512, 13.505], [9.75, 5.452, 14.493], [2.208, 7.359, 15.541], [0.287, 7.021, 14.349], [5.311, 9.921, 15.794], [6.241, 1.826, 12.517], [1.127, 9.276, 16.259], [6.314, 3.924, 13.756]]}, "run_times": ["melt and quench of 2 cells with the learned potential PET-MAD, 64 runs (162 atoms): 1,924 to 5,153 s each on 4 vCPUs (AMD EPYC, Intel Xeon).", "r²SCAN relaxation, 127 runs (162 atoms): 104 to 951 s each on 16 vCPUs (AMD EPYC, Intel Xeon).", "HSE06 single point, 4 runs (162 atoms): 453 to 1,264 s each on 16 vCPUs (AMD EPYC, Intel Xeon)."]}